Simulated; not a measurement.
{"formula": "GaRuSbO6", "space_group": "P4_2nm", "property": "piezoelectric response", "method": {"name": "r²SCAN, from the Berry phases and stresses of strained cells, the Born charges and the vibrations at Γ, at 0 K, with those charges from Berry phases, and with the electronic permittivity in HSE06, in its magnetic order", "program": "dft", "known_error": "In our tests of r²SCAN on three crystals like wurtzite, d₃₃ was 2 to 20% from the measured one, and a soft crystal's coefficients, or those whose electrons' and atoms' parts largely cancel, can be much further off; none of those tests was on a magnet."}, "notes": ["Perturbation theory here doesn't take r²SCAN with spin, so the electronic permittivity, on which k² and g rest in part, is HSE06's. In our tests HSE06's electronic permittivity was 5% below the measured one in MnO, and 7 to 25% below PBEsol+U's in four oxides.", "The coefficients are the independent ones of one domain, in Voigt's notation, with x along a and y in the plane of a and b. e is for a held strain, and d for a free crystal. Both change sign in the inverted crystal.", "The values leave out spin–orbit coupling.", "The remaining notes are on the crystal's structure and ground state.", "The magnetic orders were compared without spin–orbit coupling, which is strong on Ru, and can change which is lowest.", "r²SCAN can choose the wrong magnetic order, or give one to a crystal that really has none."], "caution": "Some of these results are doubtful; see the notes after them.", "values": {"largest_longitudinal_e_C_per_m2": 0.15, "largest_longitudinal_d_pC_per_N": 0.5, "largest_shear_d_pC_per_N": 1.1, "size_of_hydrostatic_d_pC_per_N": 0.4, "largest_longitudinal_g_mV_m_per_N": 3.7, "largest_thickness_coupling_k2_percent": 0.0, "largest_shear_thickness_coupling_k2_percent": 0.1, "largest_clamped_film_e31f_C_per_m2": 0.12, "largest_harvesting_figure_GPa": 0.12, "e_C_per_m2": {"e15": 0.13, "e31": 0.08, "e33": 0.09}, "d_pC_per_N": {"d15": 1.1, "d31": 0.1, "d33": 0.1}, "elastic_constants_GPa": {"C11": 293, "C12": 196, "C13": 161, "C33": 492, "C44": 124, "C66": 217}}, "structure": {"cell": {"a": 4.57, "c": 9.261}, "sites": [["Ga", "2a", 0, 0, 0], ["Ru", "2a", 0, 0, 0.3334], ["Sb", "2a", 0, 0, 0.6668], ["O", "4c", 0.1922, 0.1922, 0.1643], ["O", "4c", 0.1949, 0.1949, 0.4994], ["O", "4c", 0.1956, 0.1956, 0.8336]], "relaxed_in": "r²SCAN", "starting_structure": "a calculated one from the Alexandria database"}, "ground_state": {"method": "r²SCAN", "program": "dft", "energy_above_hull_meV_per_atom": 9, "magnetic_order": "antiferromagnetic"}, "notes_on_the_results": {"notes": ["The longitudinal e is largest in size along any direction 48° from c, at +0.15 C/m². Of that, −0.08 comes from the electrons with the atoms held, and +0.23 from the atoms' shifts, to which the vibration at 543 cm⁻¹ (98% O, by kinetic energy) gives +0.28.", "A plate's most nearly longitudinal thickness vibration has a coupling k² of under 0.1%, however the plate is cut. A shear thickness vibration's k² is up to 0.1%, with the normal along any direction normal to c. Its motion is along (x, y, z) = (0.00, 0.00, 1.00) if the normal lies along x, with an e of 0.13 C/m² in size and a stiffness at zero field of 124 GPa. The static permittivity along that normal is 15.5.", "In a film that its substrate holds in the plane, the transverse coefficient e₃₁,f, which is the charge on its faces for a stretch in the plane, is up to 0.12 C/m² in size, with the film's normal along any direction 60° from c. With that normal, e₃₁,f is −0.12 C/m² for a stretch along (x, y, z) = (−0.50, 0.00, 0.87) if the normal lies between x and z, against −0.02 for one across that. Of the −0.12, +0.15 comes from the electrons with the atoms held, and −0.27 from the atoms' shifts, to which the vibration at 543 cm⁻¹ (98% O, by kinetic energy) gives −0.43. The harvesting figure e₃₁,f²/ε is up to 0.12 GPa, with the normal along (x, y, z) = (0.61, 0.61, 0.52), where the film's relative permittivity is 14.8.", "In size, the largest longitudinal d is 0.5 pC/N, along any direction 53° from c. The largest voltage coefficient g of a plate with electrodes on its faces, which is d over the free crystal's permittivity, both along its normal, is 3.7 mV m/N, along any direction 51° from c. The largest shear coefficient of any cut is 1.1 pC/N in size, with the field along any direction normal to c, and the shear in a plane that contains the field. The hydrostatic coefficient, which is the polarisation that an equal pressure on all sides gives, is 0.4 pC/N in size. For a field along the polar axis, in whichever sense gives the larger result, the least of the three principal strain coefficients is 0.1 pC/N. That is no further from zero than its error of 0.8 pC/N, so its sign isn't settled.", "For comparison, the crystal was relaxed again and calculated wholly in PBEsol, with a U of 3.5 eV on Ru. Its volume there is 0.2% larger. Its gap on the k-mesh is then 1.60 eV. That gives a largest longitudinal e of 0.12 C/m² and d of 0.4 pC/N. That relaxation, and any run in PBEsol with phonons or Berry phases, count in this record's times, but not in its values.", "The remaining notes are on the crystal's structure and ground state.", "Without a U, the gap in r²SCAN of a compound with moments on an open d shell can be several times too narrow."]}, "run_times": {"this_property": ["r²SCAN finite-difference Γ-point phonons with their ground state (36 atoms, 75 k-points, spin-polarised): 18 min on 16 vCPUs (Intel Xeon).", "r²SCAN single point with Berry-phase polarisation, 27 runs (36 atoms, spin-polarised): from 54 s to 5.7 min (both of those: 6×6×6 k-mesh) on 16 vCPUs, summing to 74 min.", "HSE06 single point (36 atoms, 32 k-points, spin-polarised): 3.0 min on 16 vCPUs (Intel Xeon).", "HSE06 DFPT permittivity and Born charges with their ground state (36 atoms, 32 k-points, further k-points of its own for the field's response, spin-polarised): 18 min on 32 vCPUs (Intel Xeon).", "PBEsol+U single point, 2 runs (36 atoms, 32 k-points, spin-polarised): 18 to 22 s each on 4 vCPUs (AMD EPYC).", "PBEsol+U single point (36 atoms, 100 k-points, spin-polarised): 27 s on 16 vCPUs (Intel Xeon).", "PBEsol+U search for the lowest filling of the orbitals (36 atoms, 9 k-points, spin-polarised, light settings): 87 s on 4 vCPUs (AMD EPYC).", "PBEsol+U relaxation (36 atoms, 32 k-points, spin-polarised, 5 steps): 19 s on 16 vCPUs (AMD EPYC).", "PBEsol+U single point with band energies, 2 runs (36 atoms, 100 k-points, spin-polarised): 39 s (bands at 24 k-points) and 45 s (bands at 41 k-points) on 16 vCPUs (AMD EPYC).", "PBEsol+U DFPT Γ-point phonons, permittivity and Born charges with their ground state (36 atoms, 36 k-points, further k-points of its own for the field's response, spin-polarised): 5.7 min on 16 vCPUs (Intel Xeon).", "PBEsol+U single point with Berry-phase polarisation, 5 runs (36 atoms, 5×5×5 k-mesh, spin-polarised): 25 to 95 s each on 16 vCPUs (Intel Xeon), summing to 4.1 min.", "Together these used 38 vCPU-hours."]}}